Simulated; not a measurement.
{"formula": "Zr2CSb", "space_group": "P6_3/mmc", "property": "optical response and colour of a metal", "method": {"name": "r²SCAN", "program": "dft", "known_error": "In our tests on 21 metals, its reflectance near 633 nm missed the measured one by 4 percentage points in the median, but by 19 to 28 in copper, TiN and AuAl₂, and in an earlier test by 38 in VN."}, "notes": ["The spectrum is that of independent particles, without local fields or spin–orbit coupling. The free electrons' damping isn't calculated, but taken as 0.1 eV. The transitions between bands are smeared by 0.1 eV, and their lifetimes, which would smooth peaks and dips, are left out.", "A reflectance is a flat surface's at normal incidence, and the colour is that of its mirror reflection in daylight. They and ε are means over polarisations. The film is free-standing and has that mean ε, and the sunlight is AM1.5G. The sphere is far smaller than the wavelength, and a value for a range is a mean over photon energy.", "The lowest plasmon is taken as the first energy at which ε₁ rises through zero with an ε₂ under 2, or under 5 if that zero is sharp. The strongest peak of energy loss can lie far higher. Over 8 eV ε₁ often grazes zero, so the plasmon can be many eV wide, and another zero could have counted. Its energy hasn't been tested against measurement."], "values": {"unscreened_plasma_energy_of_free_electrons_eV": 4.87, "least_unscreened_plasma_energy_over_polarisations_eV": 4.16, "polarisation_of_plasmon_and_onset": "across c", "lowest_plasmon_eV": 18.2, "interband_onset_eV": null, "reflectance_percent": {"450 nm": 46, "550 nm": 49, "633 nm": 57, "650 nm": 58}, "permittivity_at_633_nm": {"ε1": -4.8, "ε2": 17}, "interband_ε2": {"0.5 eV": 36, "0.75 eV": 35, "1 eV": 27, "1.25 eV": 24, "1.5 eV": 25, "2 eV": 16, "3 eV": 11, "5 eV": 11}, "plasmonic_quality_−ε1/ε2_at_633_nm": 0.28, "colour_CIELAB": {"L*": 76, "a*": 5, "b*": 5, "C*": 7}, "sunlight_absorbed_by_an_opaque_piece_percent": 43, "daylight_through_a_10_nm_film_percent": 33, "width_of_hyperbolic_range_eV": 0.0, "absorption_of_a_small_sphere_in_water_um2_per_um3": {"400 to 700 nm": 17, "700 to 1350 nm": 5.6}, "mean_interband_ε2_from_800_to_2500_nm": 29}, "structure": {"cell": {"a": 3.459, "c": 13.926}, "sites": [["Zr", "4f", "1/3", "2/3", 0.5876], ["C", "2a", 0, 0, 0], ["Sb", "2c", "1/3", "2/3", 0.25]], "relaxed_in": "r²SCAN", "starting_structure": "a calculated one, made by putting other elements into a structure from the Materials Project or the Crystallography Open Database and relaxing it with the learned potential PET-OMat"}, "ground_state": {"method": "r²SCAN", "program": "dft", "energy_above_hull_meV_per_atom": 13, "magnetic_order": "none"}, "notes_on_the_results": {"notes": ["The free electrons' plasma energy is 4.87 eV (5.2 across c and 4.2 along c). The plasmon is given for light polarised across c, where the crystal conducts best. That polarisation's ε₁ first rises through zero at 2.56 eV, but with an ε₂ of 12 that is too damped to count as a plasmon. The lowest zero that is sharp, or has little loss, is the plasmon at 18.20 eV.", "For light polarised across c, the ε₂ of the transitions between bands is already over 1 at 0.3 eV, the lowest energy that is looked at, so no onset is given. A clear window, in which it stays under 1 just above the plasmon, is looked for only where the plasmon lies under 5 eV.", "At 633 nm, by axis, ε is −7.7 + 19i across c and 1.0 + 13i along c. Depending on the polarisation, it reflects 62% across c and 46% along c, a contrast of 16 points.", "The absorption of a small sphere of it in water has no strong, clear peak between 0.5 and 5 eV, but rises to 47 μm² per μm³ by 5 eV. The sphere's plasmon needs ε₁ near −3.5 and a small ε₂.", "From 1.05 eV to 2.55 eV, ε₁ is negative for one polarisation and positive for another, and that is the widest of several such stretches. But to count as hyperbolic it has to be larger in size than ε₂ in both, and no such range is 0.05 eV wide. Within that stretch it comes nearest at 2.16 eV, where ε is −6.1 + 14i across c and 4.8 + 11i along c."]}, "run_times": {"this_property": ["r²SCAN single point with independent-particle optics (8 atoms, 676 k-points, 108 bands, k·p interpolation between the k-points): 62 s on 4 vCPUs (AMD EPYC)."]}}